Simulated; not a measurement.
{"formula": "Ta6MnFe", "space_group": "I4/mmm", "property": "orbital make-up of the electronic states", "method": {"name": "r²SCAN, with Löwdin's projections of the states", "program": "our DFT code", "known_error": "In our tests on 61 crystals, our DFT code and VASP agreed within 0.05 eV on a centre and 1 point on a share nine times in ten, but another choice of orbitals often changes a share by 10 to 60% of itself, and typically moves a centre by 0.1 eV, or by 0.3 for an early metal's d and 0.7 for a metal's p."}, "notes": ["Our DFT code projects the states on free atoms' orbitals, made orthogonal by Löwdin's method, and our own script averages over energy, so counts and shares are approximate.", "A shell's centre is the mean energy of the middle 80% of its filled states, over all its element's atoms, and its marks are the means around their 10% and 90% points. Its count includes its share of the bonds, so a formally empty shell has one too.", "Energies are from the Fermi level, and states are counted down to −12 eV, or −17 for Ta 5d. A shell may have gaps between its marks, so its centre is a mean and needn't be a level. Weight in a distant band can pull a mark far out, and the centre too.", "Densities of states are of both spins, and are converged to about 5%, except beside narrow peaks and in dips. Those at the Fermi level are averaged over about 0.1 eV, so beside a steep edge they take in its tail.", "The rest of the states lies in shells that aren't named, such as most elements' outer s, or in no orbital, as between the atoms. Most metals' empty p shells aren't projected on, so their neighbours' counts and shares take in part of that weight.", "These states are calculated without spin–orbit coupling, which would split Ta 5d.", "The remaining notes are on the crystal's structure and ground state.", "r²SCAN puts the magnetic metals Cr, Fe and Co too low in energy beside many of their compounds, so one that has been made can seem unstable, most of all where that element is among its competing phases.", "r²SCAN can give a metal moments that are too large, or that the real one lacks, and can choose the wrong order."], "caution": "The crystal's structure or ground state is in some doubt; see the notes after the results.", "values": {"filled_shells": {"Ta 5d": {"electrons_per_atom": 4.0, "centre_eV": -2.18, "lower_mark_eV": -4.2, "upper_mark_eV": -0.5}, "Mn 3d": {"electrons_per_atom": 5.9, "centre_eV": -1.66, "lower_mark_eV": -3.4, "upper_mark_eV": -0.6}, "Fe 3d": {"electrons_per_atom": 6.8, "centre_eV": -2.07, "lower_mark_eV": -3.7, "upper_mark_eV": -0.7}}, "states_at_the_fermi_level_per_eV_per_atom": 0.55, "mean_states_per_eV_per_atom_in_ranges_from_the_fermi_level": {"−1.5 to 0 eV": 1.25, "−0.3 to 0 eV": 0.75, "0 to 0.3 eV": 0.49, "0 to 1.5 eV": 0.69}, "shares_at_the_fermi_level_percent": {"Ta 5d": 67, "Mn 3d": 8, "Fe 3d": 7, "the rest": 18}, "states_at_the_fermi_level_per_eV_per_atom_of_its_element": {"Ta 5d": 0.48, "Mn 3d": 0.36, "Fe 3d": 0.32}}, "structure": {"cell": {"a": 4.439, "c": 13.164}, "sites": [["Ta", "4e", 0, 0, 0.2498], ["Ta", "8g", 0, 0.5, 0.1144], ["Mn", "2a", 0, 0, 0], ["Fe", "2b", 0, 0, 0.5]], "relaxed_in": "r²SCAN", "starting_structure": "a calculated one from the Alexandria database"}, "ground_state": {"method": "r²SCAN", "program": "our DFT code", "energy_above_hull_meV_per_atom": 54, "magnetic_order": "antiferromagnetic", "kind_of_order_is_decided_in_this_method": false}, "notes_on_the_results": {"notes": ["Within 1.5 eV of the Fermi level the density of states, per eV and atom and averaged over about 0.1 eV, is highest (1.68) at the lower end of that range. Within 1.5 eV of the Fermi level it is lowest (0.49) at +0.15 eV.", "The remaining notes are on the crystal's structure and ground state.", "The magnetic order is undecided, since the lowest states are too close to rank with confidence."]}, "run_times": {"this_property": ["Our DFT code, r²SCAN single point with density of states (16 atoms, 192 k-points, 1,125-point k-mesh for the density of states, spin-polarised): 73 s on 16 vCPUs (AMD EPYC)."]}}